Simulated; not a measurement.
{"formula": "In5Se5Br", "space_group": "Pmn2_1", "property": "band gap under pressure", "method": {"name": "r²SCAN+rVV10, from cells of slightly less and more volume with the shape and atoms relaxed, at 0 K", "program": "dft", "known_error": "In our tests of r²SCAN on nine mostly stiff crystals without moments, the gap's dE/d ln V was on average 1.0 eV from the measured one and its dE/dP 7 meV per GPa, though a soft crystal's error per GPa can be many times that."}, "caution": "The crystal's structure or ground state is in some doubt; see the notes after the results.", "structure": {"cell": {"a": 4.099, "b": 9.35, "c": 15.355}, "sites": [["In", "2a", 0, 0.0234, 0], ["In", "2a", 0, 0.3083, 0.0483], ["In", "2a", 0, 0.3921, 0.6511], ["In", "2a", 0, 0.6459, 0.8538], ["In", "2a", 0, 0.8961, 0.2701], ["Se", "2a", 0, 0.075, 0.406], ["Se", "2a", 0, 0.2744, 0.8151], ["Se", "2a", 0, 0.4285, 0.2054], ["Se", "2a", 0, 0.5308, 0.4944], ["Se", "2a", 0, 0.7955, 0.1055], ["Br", "2a", 0, 0.9067, 0.7034]], "relaxed_in": "r²SCAN+rVV10", "starting_structure": "a measured one from the Crystallography Open Database"}, "values": {"gap_slope_with_pressure_meV_per_GPa": -105, "gap_slope_with_log_volume_eV": 3.72, "least_direct_gap_slope_with_log_volume_eV": 2.25, "hydrostatic_bulk_modulus_GPa": 35.4}, "ground_state": {"method": "r²SCAN+rVV10", "program": "dft", "energy_above_hull_meV_per_atom": 12, "band_gap_eV": 0.88, "magnetic_order": "none"}, "notes_on_the_results": {"notes": ["With 2% less and more volume (steps of 0.02 in ln V), and the shape and atoms relaxed, the pressure changes by +0.75 and −0.67 GPa, which is a bulk modulus of 35.4 GPa. Each 1% of volume changes a by 0.19%, b by 0.25% and c by 0.56%.", "The r²SCAN+rVV10 gap changes by −77 meV when squeezed and by +72 meV when stretched, so dE/d ln V is 3.72 eV and dE/dP is −105.1 meV per GPa.", "The least direct gap changes by −46 meV when squeezed and by +44 meV when stretched, so its dE/d ln V is 2.25 eV and its dE/dP is −63.4 meV per GPa.", "The remaining notes are on the crystal's structure and ground state.", "At its size, the gap in r²SCAN+rVV10 is typically 20 to 40% too narrow, by our tests, and can be under half the real one."]}, "run_times": {"this_property": ["r²SCAN+rVV10 relaxation in a fixed cell, 6 runs (22 atoms, 72 k-points): from 63 s (4 steps) to 2.2 min (6 steps) on 16 vCPUs (Intel Xeon), summing to 9.9 min.", "r²SCAN+rVV10 single point with band energies, 3 runs (22 atoms): from 32 s (16 k-points, bands at 53 k-points) to 45 s (42 k-points, bands at 46 k-points) on 16 vCPUs (Intel Xeon), summing to 1.9 min.", "Together these used 3.1 vCPU-hours."]}}